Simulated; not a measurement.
{"formula": "SnSeS", "space_group": "C2/m", "property": "refractive index and optical absorption", "method": {"name": "r²SCAN+rVV10 by independent particles, moved to HSE06's gap, without excitons, local fields, phonons or spin–orbit coupling", "program": "dft", "known_error": "In our tests on 54 crystals with direct gaps over 1.2 eV, it missed the refractive index measured below the gap by 3% on average, while Abbe numbers were about a quarter too high, and absorption near the edge was often only half the measured."}, "notes": ["Local fields would lower the index and the absorption most for light polarised perpendicular to its layers. In our tests on four layered semiconductors, that index less the one within the layers was 0.2 to 0.6 too high, so a large birefringence may be half the real one, and a small one many times too small or of the wrong sign.", "The onsets share the error of HSE06's gap. In our tests on 150 semiconductors to which it gave 1 to 4 eV, HSE06 missed the measured gap by 0.3 eV on average, and was up to about 1 eV too narrow in ionic ones.", "Coordinates of k are in the reciprocal axes of the conventional cell."], "caution": "Some of these results are doubtful; see the notes after them.", "values": {"refractive_index_at_long_wavelengths": 2.77, "electronic_permittivity": 7.66, "refractive_index_at_589_nm": 3.04, "refractive_index_at_589_nm_by_polarisation": {"perpendicular to the bc plane": 2.9, "along c": 3.09, "along b": 3.12}, "birefringence_at_long_wavelengths": 0.179, "birefringence_at_589_nm": 0.22, "abbe_number": null, "onset_of_direct_absorption_at_1_per_μm_eV": 1.97, "onset_above_band_gap_eV": 0.78, "onset_of_direct_absorption_at_10_per_μm_eV": 3.03, "direct_absorption_at_589_nm_per_μm": 1.4, "efficiency_of_an_ideal_solar_cell_0.5_μm_thick_by_direct_absorption_percent": 14.7}, "structure": {"cell": {"a": 12.623, "b": 3.747, "c": 6.472, "beta": 100.68}, "sites": [["Sn", "4i", 0.2507, 0, 0.2469], ["Se", "4i", 0.3785, 0, 0.6308], ["S", "4i", 0.1337, 0, 0.876]], "relaxed_in": "r²SCAN+rVV10", "starting_structure": "a calculated one from the Alexandria database"}, "ground_state": {"method": "r²SCAN+rVV10", "program": "dft", "energy_above_hull_meV_per_atom": 9, "magnetic_order": "none"}, "notes_on_the_results": {"notes": ["Every transition is moved up by 0.44 eV, which makes the least direct gap 1.43 eV, as in HSE06. The band gap in HSE06 is 1.19 eV, and without phonons nothing is absorbed between the two.", "The transition across r²SCAN+rVV10's least direct gap, at a point near k = (1, 0, −0.06), is weak: its Kane energy 2|p|²/m is 0.01 eV, as a mean over polarisations. The first transition at that point whose mean Kane energy is 1 eV or more lies 2.17 eV higher.", "Direct absorption that is under 1 per μm, but can still matter in a thick piece, begins at the least direct gap of 1.43 eV.", "Some polarisation reaches 1 per μm at 1.85 eV, and at 2.11 eV all of them do, a spread of 0.25 eV. The first polarisation lies along b and the last at 15° from a, 90° apart.", "Up to 8 eV, the mean ε₂, smoothed by 0.1 eV, has peaks of 14 at 4.7 eV and 13 at 5.9 eV.", "Light of 589 nm lies above the direct gap, so the index there is the real part of a complex one, which we haven't tested and which can change fast with the wavelength. The mean index rises by 0.2168 from 656 to 486 nm, for an Abbe number of 9.4, which doesn't count, since the crystal absorbs at or near those wavelengths.", "Sunlight (AM1.5G) offers 40.3 mA/cm² above the band gap of 1.19 eV, of which a film 500 nm thick on a mirror, with no reflection at its front, absorbs 18.1 by direct transitions. With only the radiative loss of a perfect absorber with that gap, a film's efficiency would be 14.7%.", "The remaining notes are on the crystal's structure and ground state.", "At its size, the gap in r²SCAN+rVV10 is typically 20 to 40% too narrow, by our tests, and can be under half the real one."]}, "run_times": {"this_property": ["HSE06 single point with band energies (6 atoms, 120 k-points, bands at 3 k-points): 25 s on 16 vCPUs (AMD EPYC).", "r²SCAN+rVV10 single point with independent-particle optics, 2 runs (6 atoms, 225 k-points): 15 s (1 k-point for the optics, 10 empty bands) and 2.9 min (29 empty bands, k·p interpolation between the k-points) on 4 vCPUs (AMD EPYC).", "Together these used 19 vCPU-minutes."]}}